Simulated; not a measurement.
{"formula": "Ce2Ir3Cu", "space_group": "R-3m", "property": "Bader charges", "method": {"name": "r²SCAN, with Bader's analysis of the density", "program": "our DFT code", "known_error": "In our tests on over 100 crystals, our DFT code's and VASP's mean charges of an element differed by 0.01 e in the median, and by about 0.3 e at most, in perchlorates, where our DFT code's match a calculation with all the electrons."}, "notes": ["A Bader charge is not an oxidation state: in a salt it's usually smaller, and in an alloy it also counts how the atoms share the space.", "Our own script averages the atoms' charges, and gives any maximum of the density on a bond between two like atoms of a non-metal or metalloid to those atoms.", "Electrons between the atoms, as in an electride, count as an atom's unless the density has a maximum there.", "The values leave out spin–orbit coupling.", "The remaining notes are on the crystal's structure and ground state.", "r²SCAN leaves the 4f electron of trivalent Ce at the Fermi level, which can make an insulator a metal. A partly filled 4f shell has several states in r²SCAN, and a calculation can end in one that is up to 0.1 eV per atom above the lowest."], "structure": {"cell": {"a": 5.485, "c": 12.139}, "sites": [["Ce", "6c", 0, 0, 0.3761], ["Ir", "9d", 0.5, 0, 0.5], ["Cu", "3a", 0, 0, 0]], "relaxed_in": "r²SCAN", "starting_structure": "a calculated one from the Alexandria database"}, "values": {"mean_charges_e": {"Ce": 1.38, "Ir": -0.92, "Cu": 0.0}, "mean_basin_volumes_Å3": {"Ce": 17.7, "Ir": 19.3, "Cu": 11.9}}, "ground_state": {"method": "r²SCAN", "program": "our DFT code", "energy_above_hull_meV_per_atom": 13, "magnetic_order": "none"}, "run_times": {"this_property": ["Our DFT code, r²SCAN single point with Bader charges (6 atoms, 1,024 k-points): 50 s on 4 vCPUs (Intel Xeon)."]}}